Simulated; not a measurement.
{"formula": "FeSbSe", "space_group": "P2_1/c", "property": "point defect", "of": {"defect": "O on Se's site"}, "method": {"name": "HSE06 supercell at one k-point, with the atoms held where r²SCAN left them after a search in PBEsol, and corrected for its size", "program": "VASP 6.6.1, with our DFT code for the band gap and the permittivities, and pydefect 0.10.1 for the correction", "known_error": "This sort of defect wasn't checked systematically, but donors' levels deeper than 0.1 eV were 0.3 eV from measured ones on average, and anion vacancies' 0.5 eV."}, "notes": ["Charges from +2 to −2 were calculated, in a supercell of 72 atoms whose images lie 11.5 Å apart. There, at one mean-value k-point, away from Γ, VASP relaxed 18 defect structures with PBEsol, and then, with r²SCAN, the best at each charge that the defect held. A relaxation stops, often at its first step in the second functional, once it is predicted to gain under 4 meV more in the first or 8 meV in the second, and that gain is counted. One that runs out of steps may have up to 50 meV left. The size correction (after Kumagai and Oba) uses a static permittivity of 34 to 36 by axis.", "VASP then ran HSE06 on four of the defect's structures and on the perfect cell, with the atoms held. Those are the states that were stable in r²SCAN or might become so, and the hybrid hasn't tested any other charge. The valence-band top is the perfect cell's highest level, moved by r²SCAN's step from its k-point to the true top, and the gap of 1.2 eV is HSE06's by our DFT code. These values leave out spin–orbit coupling, which hardly changes the ground state's gap.", "An electron that might trap itself beside it wasn't sought."], "caution": "Some of these results are doubtful; see the notes after them.", "values": {"stable_charges": null, "transition_levels": null}, "structure": {"cell": {"a": 6.205, "b": 6.099, "c": 6.211, "beta": 113.35}, "sites": [["Fe", "4e", 0.2096, 0.0089, 0.202], ["Sb", "4e", 0.3569, 0.638, 0.1248], ["Se", "4e", 0.1461, 0.1376, 0.8278]], "relaxed_in": "r²SCAN", "starting_structure": "a calculated one from the Materials Project"}, "ground_state": {"method": "r²SCAN", "program": "our DFT code", "energy_above_hull_meV_per_atom": 137, "magnetic_order": "none"}, "notes_on_the_results": {"notes": ["Its levels in HSE06 aren't settled, since not every run finished soundly.", "Counting from the valence-band top, the study from r²SCAN's energies, in the same gap, has (+2/+1) at 0.64 eV; (+1/−1) unsettled at 0.97 eV. Not all of that study's levels are settled.", "These further numbers aren't settled. By HSE06's own states, at +2 and 0, the charge is +2 throughout the gap.", "The remaining notes are on the crystal's structure and ground state.", "Without spin–orbit coupling, a narrow gap in r²SCAN of a compound of Sb, Te, Hg or Tl can be too wide as well as too narrow."]}, "run_times": {"this_property": ["Our DFT code, r²SCAN single point (12 atoms, 48 k-points): 12 s on 4 vCPUs (AMD EPYC).", "Our DFT code, HSE06 single point with band energies (12 atoms, 72 k-points, bands at 8 k-points): 4.6 min on 16 vCPUs (AMD EPYC).", "Our DFT code, HSE06 single point (12 atoms, 72 k-points): 1.9 min on 16 vCPUs (AMD EPYC).", "Our DFT code, r²SCAN single point with band energies (12 atoms, 96 k-points, bands at 4 k-points): 15 s on 4 vCPUs (AMD EPYC).", "Our DFT code, r²SCAN DFPT Γ-point phonons, permittivity and Born charges with their ground state (12 atoms, 180 k-points, further k-points of its own for the field's response): 4.6 min on 16 vCPUs (Intel Xeon).", "pydefect, finite-size charge corrections, 21 runs: 2 s each on 4 vCPUs, summing to 42 s.", "Its runs, timed or not, include those on the perfect crystal, and the semilocal search for the defect's structures."]}}